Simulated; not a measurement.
{"formula": "Sr2FeRhO6", "space_group": "Fm-3m", "property": "optical response and colour of a metal", "method": {"name": "r²SCAN+U (U = 2.5 eV on Fe)", "program": "dft", "known_error": "In our tests on 21 metals, its reflectance near 633 nm missed the measured one by 4 percentage points in the median, but by 19 to 28 in copper, TiN and AuAl₂, and in an earlier test by 38 in VN."}, "notes": ["The spectrum is that of independent particles, without local fields or spin–orbit coupling. The free electrons' damping isn't calculated, but taken as 0.1 eV. The transitions between bands are smeared by 0.1 eV, and their lifetimes, which would smooth peaks and dips, are left out.", "A reflectance is a flat surface's at normal incidence, and the colour is that of its mirror reflection in daylight. They and ε are means over polarisations. The film is free-standing and has that mean ε, and the sunlight is AM1.5G. The sphere is far smaller than the wavelength, and a value for a range is a mean over photon energy. The dip is the lowest clear local minimum from 390 to 750 nm, and its place is only rough.", "These are the figures of the magnetic order that is given, and can change much with that order. The plasma energy and colour can be far off if the moments are false.", "The lowest plasmon is taken as the first energy at which ε₁ rises through zero with an ε₂ under 2, or under 5 if that zero is sharp. The strongest peak of energy loss can lie far higher.", "The remaining notes are on the crystal's structure and ground state.", "r²SCAN+U can choose the wrong magnetic order, or give one to a crystal that really has none."], "caution": "The crystal's structure or ground state is in some doubt; see the notes after the results.", "values": {"unscreened_plasma_energy_of_free_electrons_eV": 2.35, "lowest_plasmon_eV": 0.88, "interband_onset_eV": null, "width_of_clear_window_above_plasmon_eV": 0.17, "reflectance_percent": {"450 nm": 19, "550 nm": 19, "633 nm": 20, "650 nm": 21}, "permittivity_at_633_nm": {"ε1": 3.6, "ε2": 4.0}, "dip_in_reflectance": {"wavelength_nm": 490, "reflectance_percent": 15}, "interband_ε2": {"0.5 eV": 1.8, "0.75 eV": 0.45, "1 eV": 0.78, "1.25 eV": 1.8, "1.5 eV": 5.9, "2 eV": 3.7, "3 eV": 2.7, "5 eV": 2.2}, "colour_CIELAB": {"L*": 50, "a*": 4, "b*": 0, "C*": 4}, "sunlight_absorbed_by_an_opaque_piece_percent": 73, "daylight_through_a_10_nm_film_percent": 69, "absorption_of_a_small_sphere_in_water_um2_per_um3": {"400 to 700 nm": 9.6, "700 to 1350 nm": 5.8}, "mean_interband_ε2_from_800_to_2500_nm": 1.8}, "structure": {"cell": {"a": 7.844}, "sites": [["Sr", "8c", 0.25, 0.25, 0.25], ["Fe", "4a", 0, 0, 0], ["Rh", "4b", 0.5, 0.5, 0.5], ["O", "24e", 0.2521, 0, 0]], "relaxed_in": "r²SCAN+U (U = 2.5 eV on Fe)", "starting_structure": "a calculated one from the Alexandria database"}, "ground_state": {"method": "r²SCAN+U", "program": "dft", "energy_above_hull_meV_per_atom": 0, "magnetic_order": "ferromagnetic"}, "notes_on_the_results": {"notes": ["With the transitions between bands, the lowest plasmon lies at 0.88 eV, where the mean ε₁ rises through zero and ε₂, with the free electrons' part, is 1.2.", "Up to 8 eV, the mean ε₂ of the transitions between bands has local peaks of 5.8 at 1.6 eV, 10 at 3.5 eV and 4.5 at 6.0 eV. It is already over 1 at 0.3 eV, the lowest energy that is looked at, so no onset is given. But it falls under 1 higher up. Counting only energies below 5 eV, it stays there longest from 0.58 eV, and that stretch ends at 1.05 eV. It stays under 1 from the plasmon up to 1.05 eV, which is a clear window of 0.17 eV.", "Between 0.5 and 5 eV, a small sphere of it in water absorbs with its most prominent peak at 0.76 eV, where its cross-section for each volume is 49 μm² per μm³ and ε is −3.5 + 1.7i. The sphere's plasmon needs ε₁ near −3.5 and a small ε₂.", "The remaining notes are on the crystal's structure and ground state.", "The Rh ions lie on a symmetry axis and, by a rough count from the net moment, may have their d level partly filled. Uniform strains that split it led to no clearly lower state, but no run started from a Jahn–Teller distortion that alternates from ion to ion. So r²SCAN+U could have missed a gap that needs such a distortion, or an order of the orbitals or charges.", "The crystal comes out as a metal with its U, which suits insulators: a U favours moments, and an order of charges or orbitals that would open a gap can be missed.", "The ground state leaves out spin–orbit coupling, which is strong on Rh, and can change or remove the moments, and with them the order and any gap."]}, "run_times": {"this_property": ["r²SCAN+U single point with independent-particle optics (10 atoms, 1,024 k-points, 108 bands, k·p interpolation between the k-points, spin-polarised): 70 s on 4 vCPUs (AMD EPYC)."]}}